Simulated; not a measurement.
{"formula": "Tb3CuSnS7", "space_group": "P6_3", "property": "point defect", "of": {"defect": "Sn on Tb's site"}, "method": {"name": "HSE06 supercell at one k-point, with the atoms held where r²SCAN left them after a search in PBEsol, and corrected for its size", "program": "VASP 6.6.1, with our DFT code for the band gap and the permittivities, and pydefect 0.10.1 for the correction"}, "notes": ["Charges from +1 to −1 were calculated, in a supercell of 48 atoms whose images lie 9.8 Å apart. There, at one mean-value k-point, away from Γ, VASP relaxed eleven defect structures with PBEsol, and then, with r²SCAN, the best at each charge that the defect held. A relaxation stops, often at its first step in the second functional, once it is predicted to gain under 4 meV more in the first or 8 meV in the second, and that gain is counted. One that runs out of steps may have up to 50 meV left. The size correction (after Kumagai and Oba) uses a static permittivity of 14.5 to 15.6 by axis.", "Only the nearest neighbours are listed, so longer bonds may be left out.", "The remaining notes are on the crystal's structure and ground state.", "Tb is calculated as trivalent, with its 4f electrons held in the core, so their moment and levels are left out. Its PAW file is pslibrary's, regenerated with an added f projector that was set by agreement with VASP.", "r²SCAN puts Cu's and Ag's filled d levels too high, so such a compound's gap is typically 0.6 to 1.1 eV too narrow, and can close.", "The ground state's values with spin–orbit coupling are our DFT code's without it, plus the changes that VASP finds in r²SCAN, since our DFT code can't add it with our PAW files that hold 4f electrons in the core."], "caution": "Some of these results are doubtful; see the notes after them.", "values": {"host_band_gap_eV": 2.56, "stable_charges": [1, -1], "further_charges_may_be_stable": true, "transition_levels": [{"charges": "+1/-1", "above_valence_band_eV": 0.67, "below_conduction_band_eV": 1.89}]}, "structure": {"cell": {"a": 9.756, "c": 6.251}, "sites": [["Tb", "6c", 0.1522, 0.3601, 0], ["Cu", "2a", 0, 0, 0.1122], ["Sn", "2b", "1/3", "2/3", 0.4342], ["S", "2b", "1/3", "2/3", 0.815], ["S", "6c", 0.0829, 0.5615, 0.2555], ["S", "6c", 0.1152, 0.2604, 0.5802]], "relaxed_in": "r²SCAN", "starting_structure": "a calculated one from the Materials Project"}, "ground_state": {"method": "r²SCAN", "program": "our DFT code", "energy_above_hull_meV_per_atom": 1, "magnetic_order_without_4f_moments": "none"}, "notes_on_the_results": {"notes": ["VASP then ran HSE06 on four of the defect's structures and on the perfect cell, with the atoms held. Those are the states that were stable in r²SCAN or might become so, and the hybrid hasn't tested any other charge. The valence-band top is the perfect cell's highest level, moved by r²SCAN's step from its k-point to the true top, and the gap of 2.6 eV is HSE06's by our DFT code. These values leave out spin–orbit coupling, which hardly changes the ground state's gap. The 4f electrons of Tb are held in the core, so any band edge, level or trapping that they would bring is left out.", "As the Fermi level rises through the gap, the defect's charge goes from +1 to −1. (+1/−1) lies 0.67 eV above the valence-band top and 1.89 eV below the conduction-band bottom. It takes more than one electron at once, but there the charge 0 lies 0.02 eV higher, so near that a negative U isn't shown.", "Counting from the valence-band top, the study from r²SCAN's energies, in the same gap, has (+1/0) at 0.72 eV; (0/−1) at 0.77 eV.", "At a charge of +1, it has 7 S at 2.57 to 3.17 Å, where Tb had 7 S at 2.73 to 3.15 Å and 1 Cu at 3.13 Å (of which 1 Cu is now 3.35 Å away). At a charge of −1, it has 7 S at 2.80 to 3.16 Å and 1 Cu at 3.15 Å, where Tb had 7 S at 2.73 to 3.15 Å and 1 Cu at 3.13 Å.", "HSE06 often makes so wide a gap too narrow, by a few tenths of an eV or, in the widest, by over 2 eV, so levels may lie further from one edge or both than is given, and one just inside the true gap may be missed."], "on_the_method": {"known_error": "This sort of defect wasn't checked systematically, but donors' levels deeper than 0.1 eV were 0.3 eV from measured ones on average, and anion vacancies' 0.5 eV."}}, "run_times": {"this_property": ["Our DFT code, r²SCAN single point (24 atoms, 36 k-points): 23 s on 4 vCPUs (AMD EPYC).", "Our DFT code, HSE06 single point with band energies (24 atoms, 36 k-points, bands at 1 k-point): 4.8 min on 16 vCPUs (AMD EPYC).", "Our DFT code, r²SCAN single point with band energies (24 atoms, 45 k-points, bands at 4 k-points): 35 s on 4 vCPUs (AMD EPYC).", "Our DFT code, r²SCAN DFPT Γ-point phonons, permittivity and Born charges with their ground state (24 atoms, 45 k-points, 288-point k-mesh for the field's response in a reduced basis): 32 min on 16 vCPUs (AMD EPYC).", "pydefect, finite-size charge corrections, 22 runs: 2 to 3 s each on 4 vCPUs (Intel Xeon), summing to 45 s.", "Its runs, timed or not, include those on the perfect crystal, and the semilocal search for the defect's structures."]}}